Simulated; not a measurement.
{"formula": "Sr2MgAs2", "space_group": "Cmc2_1", "property": "Raman spectrum", "method": {"name": "harmonic modes at Γ, from force constants by displacements in r²SCAN+rVV10, and Born charges and Raman tensors by perturbation theory in r²SCAN, with Placzek's formula for a powder's areas at 532 nm and 300 K, off resonance", "program": "The DFT code, with our own scripts for the modes, their symmetries and their areas", "known_error": "In our tests on 40 insulators, half of 110 measured Raman lines were met within 1.4%, and nine in ten within 7%; the line of largest area was the one that is measured strongest in 8 of 10 crystals (whose spectra we took from memory), and no efficiency was set against a measured one."}, "notes": ["Strongest means of largest area. Widths aren't calculated, and a narrow line may stand taller.", "Only a few kinds of bond are examined in naming a mode's motion, so it may also stretch others.", "The remaining notes are on the crystal's structure and ground state.", "The gap in r²SCAN+rVV10 is typically 20 to 30% too narrow, by our tests."], "caution": "Some of these results are doubtful; see the notes after them.", "structure": {"cell": {"a": 4.438, "b": 16.758, "c": 7.66}, "sites": [["Sr", "4a", 0, 0.0366, 0], ["Sr", "4a", 0, 0.2037, 0.3339], ["Mg", "4a", 0, 0.405, 0.1493], ["As", "4a", 0, 0.1713, 0.7329], ["As", "4a", 0, 0.44, 0.7966]], "relaxed_in": "r²SCAN+rVV10", "starting_structure": "a calculated one, made by putting other elements into a structure from the Materials Project or the Crystallography Open Database and relaxing it with the learned potential PET-OMat"}, "values": {"lines_allowed_by_symmetry": 27, "strongest_line_cm-1": 142, "strongest_line_percent_of_area": 19, "strongest_line_efficiency_1e-9_per_cm_per_sr": 300, "total_efficiency_1e-9_per_cm_per_sr": 1600, "lines": [{"frequency_cm-1": 79, "symmetry": "A1", "area_percent_of_strongest": 9, "kinetic_energy_and_motion": "As 51%, Sr 47%"}, {"frequency_cm-1": 81, "symmetry": "A2", "area_percent_of_strongest": 17, "kinetic_energy_and_motion": "Sr 81%, As 18%"}, {"frequency_cm-1": 85, "symmetry": "B1", "area_percent_of_strongest": 1, "kinetic_energy_and_motion": "Sr 86%"}, {"frequency_cm-1": 87, "symmetry": "B2", "area_percent_of_strongest": "<1", "kinetic_energy_and_motion": "Sr 63%, As 30%"}, {"frequency_cm-1": 92, "symmetry": "A1", "area_percent_of_strongest": 9, "kinetic_energy_and_motion": "Sr 87%"}, {"frequency_cm-1": 100, "symmetry": "A1", "area_percent_of_strongest": 83, "kinetic_energy_and_motion": "Sr 65%, As 34%"}, {"frequency_cm-1": 109, "symmetry": "A2", "area_percent_of_strongest": 17, "kinetic_energy_and_motion": "Sr 85%"}, {"frequency_cm-1": 115, "symmetry": "B2", "area_percent_of_strongest": 12, "kinetic_energy_and_motion": "As 55%, Sr 41%"}, {"frequency_cm-1": 124, "symmetry": "A2", "area_percent_of_strongest": 5, "kinetic_energy_and_motion": "As 64%, Sr 26%"}, {"frequency_cm-1": 128, "symmetry": "B2", "area_percent_of_strongest": 3, "kinetic_energy_and_motion": "Sr 61%, As 36%"}, {"frequency_cm-1": 131, "symmetry": "A2", "area_percent_of_strongest": 4, "kinetic_energy_and_motion": "As 92%"}, {"frequency_cm-1": 133, "symmetry": "B1", "area_percent_of_strongest": 4, "kinetic_energy_and_motion": "As 74%, Sr 18%"}, {"frequency_cm-1": 140, "symmetry": "A1", "area_percent_of_strongest": 18, "kinetic_energy_and_motion": "Sr 58%, As 40%"}, {"frequency_cm-1": 140, "symmetry": "B2", "area_percent_of_strongest": 11, "kinetic_energy_and_motion": "Sr 72%, As 15%"}, {"frequency_cm-1": 142, "symmetry": "A1", "area_percent_of_strongest": 100, "kinetic_energy_and_motion": "As 71%, Sr 28%"}, {"frequency_cm-1": 146, "symmetry": "A1", "area_percent_of_strongest": 83, "kinetic_energy_and_motion": "As 53%, Sr 36%"}, {"frequency_cm-1": 151, "symmetry": "B1", "area_percent_of_strongest": 11, "kinetic_energy_and_motion": "As 55%, Sr 45%"}, {"frequency_cm-1": 154, "symmetry": "B2", "area_percent_of_strongest": 3, "kinetic_energy_and_motion": "As 64%, Sr 35%"}, {"frequency_cm-1": 161, "symmetry": "A1", "area_percent_of_strongest": 12, "kinetic_energy_and_motion": "As 74%, Sr 21%"}, {"frequency_cm-1": 165, "symmetry": "B2", "area_percent_of_strongest": 4, "kinetic_energy_and_motion": "As 57%, Sr 43%"}, {"frequency_cm-1": 168, "symmetry": "B2", "area_percent_of_strongest": 21, "kinetic_energy_and_motion": "As 88%"}, {"frequency_cm-1": 190, "symmetry": "A1", "area_percent_of_strongest": 18, "kinetic_energy_and_motion": "Mg 80%, As 18%; stretches Mg–As"}, {"frequency_cm-1": 227, "symmetry": "B2", "area_percent_of_strongest": 12, "kinetic_energy_and_motion": "Mg 72%, Sr 22%; stretches Mg–As"}, {"frequency_cm-1": 266, "symmetry": "B2", "area_percent_of_strongest": 9, "kinetic_energy_and_motion": "Mg 91%; stretches Mg–As"}, {"frequency_cm-1": 277, "symmetry": "A1", "area_percent_of_strongest": 48, "kinetic_energy_and_motion": "Mg 85%; stretches Mg–As"}, {"frequency_cm-1": 285, "symmetry": "B1", "area_percent_of_strongest": 3, "kinetic_energy_and_motion": "Mg 84%; stretches Mg–As"}, {"frequency_cm-1": 286, "symmetry": "A2", "area_percent_of_strongest": 4, "kinetic_energy_and_motion": "Mg 85%; stretches Mg–As"}], "optical_modes_by_where_symmetry_allows_them": {"Raman": "5A2", "Raman and infrared": "9A1 + 4B1 + 9B2"}, "mean_electronic_permittivity": 7.43}, "ground_state": {"method": "r²SCAN+rVV10", "program": "dft", "energy_above_hull_meV_per_atom": 0, "magnetic_order": "none"}, "notes_on_the_results": {"notes": ["The line at 100 cm⁻¹ is 83% as strong as the strongest, so a small error could make them change places.", "In the vibration at 142 cm⁻¹, with the largest move of an atom taken as 0.1 Å, the first-order changes of length include −0.02 to +0.11 Å for Mg–As (2.64 to 2.83 Å long, and changing most at 2.83) and −0.07 to +0.11 Å for Sr–As (3.05 to 3.29 Å long, and changing most at 3.10).", "For the three strongest lines, the sites with at least 15% of the kinetic energy are: As2 (45%), As1 (26%) and Sr2 (17%) in the A1 line at 142 cm⁻¹; Sr2 (37%), Sr1 (28%) and As1 (19%) in the A1 line at 100 cm⁻¹; As2 (48%) and Sr1 (35%) in the A1 line at 146 cm⁻¹. An element's sites are numbered in the structure's order.", "With a least direct gap of only 1.68 eV in r²SCAN+rVV10, the Raman strengths are rough, and in our test a gap of 1.2 eV gave ZnO the wrong strongest line. They grow fast as a gap narrows, so any error in the gap shows in them, and a laser of 2.33 eV that is near the real gap, or above it, gives other strengths, by resonance.", "Polar modes are given at their transverse frequencies, with only the Raman area that is scattered within about 15 cm⁻¹ of those. Their longitudinal and oblique waves scatter at other frequencies, up to 308 cm⁻¹, and are left out of the lines, the total and the shares.", "A separate calculation of its harmonic spectrum, by frozen waves, found no imaginary mode at its own wavevectors."]}, "run_times": {"this_property": ["r²SCAN+rVV10 finite-difference Γ-point phonons with their ground state (10 atoms, 48 k-points): 1.7 min on 16 vCPUs (Intel Xeon).", "r²SCAN DFPT permittivity and Born charges with their ground state (10 atoms, 48 k-points, 162-point k-mesh for the density and further k-points of its own for the field's response): 80 s on 16 vCPUs (AMD EPYC).", "r²SCAN DFPT Raman tensors and χ⁽²⁾ with their ground state (10 atoms, 75 k-points, 486-point k-mesh for the density and further k-points of its own for the field's response): 13 min on 16 vCPUs (Intel Xeon).", "Together these used 4.2 vCPU-hours."]}}